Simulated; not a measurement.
{"material": "Os(0001) on CoSi(110) (FeSi structure)", "family": "metal films on silicides and a germanide", "design": {"metal": "Os(0001)", "substrate": "CoSi(110)"}, "interface": "Os(0001) on CoSi(110) (FeSi structure)", "metal_structure": "hcp", "model": "A clean film on a clean face, at 0 K. It is strained to a common cell with at least six of its atoms to a layer, and never to a smaller one or a multiple of that, even where the two lattices match, so it usually meets the face at many different sites. The work of adhesion is the work to part them, or twice the metal's surface energy if that is less. The contact angle follows from it by the Young–Dupré equation.", "method": "r²SCAN+rVV10 with PAW at 450 eV, in the DFT code. The learned potential PET-MAD searched for the face's reconstruction and the film's placing, and DFT relaxed the lowest that it found, with the ceramic's lower half held and the film's outer layers rigid. There is no dipole correction. Each material's crystal and surface energy, and an insulator's band edges, were calculated once beforehand, and aren't among this design's timed runs.", "check_against_measurements": {"summary": "No measurement of wetting was found for these crystals, so the values are unchecked. On insulating oxides and halides, the same method's changes were 0.73 J/m² off, against 0.84 for predicting none.", "properties": {}}, "work_of_adhesion_J_per_m2": 4.25, "work_to_part_J_per_m2": 4.25, "work_to_part_before_sides_relax_J_per_m2": 4.8, "work_to_part_by_PET_MAD_J_per_m2": 3.53, "given_back_as_sides_relax_J_per_m2": {"film": 0.23, "ceramic": 0.32}, "contact_angle_degrees": 80, "metal_surface_energy_J_per_m2": 3.64, "ceramic_surface_energy_mean_of_both_faces_J_per_m2": 2.45, "first_layer_above_highest_ceramic_atom_angstrom": 1.73, "first_layer_to_nearest_ceramic_atom": {"Os–Si": {"least_angstrom": 2.26, "mean_angstrom": 2.47, "film_atoms": 16, "film_atoms_near_the_least": 13, "near_means_within_angstrom": 0.35}, "Os–Co": {"least_angstrom": 2.46, "mean_angstrom": 2.81, "film_atoms": 16, "film_atoms_near_the_least": 7, "near_means_within_angstrom": 0.35}}, "in_the_top_angstrom_of_a_cell_of_the_bare_face": "2 Si and 1 Co", "area_angstrom2": 108.3, "film_principal_strains": [0.0523, -0.0035], "angle_as_laid_between_film_shortest_in_plane_bond_and_face_shortest_repeat_degrees": 15.8, "k_mesh": [4, 2, 1], "crystals": ["CoSi is indexed in P213, with a = 4.376 Å, as DFT relaxed it. It started from the Crystallography Open Database's entry 1010036, which PET-MAD relaxed first."], "structure_relaxed_by_PET_MAD": {"cell_angstrom": [[-6.188, 4.376, 0.0], [-6.188, -13.127, 0.0], [0.0, 0.0, 27.883]], "elements": ["Si", "Si", "Si", "Si", "Co", "Co", "Co", "Co", "Si", "Si", "Si", "Si", "Co", "Co", "Co", "Co", "Co", "Co", "Co", "Co", "Co", "Co", "Co", "Co", "Si", "Si", "Si", "Si", "Si", "Si", "Si", "Si", "Si", "Si", "Si", "Si", "Co", "Co", "Co", "Co", "Si", "Si", "Si", "Si", "Co", "Co", "Co", "Co", "Co", "Co", "Co", "Co", "Co", "Co", "Co", "Co", "Si", "Si", "Si", "Si", "Si", "Si", "Si", "Si", "Si", "Si", "Si", "Si", "Co", "Co", "Co", "Co", "Si", "Si", "Si", "Si", "Co", "Co", "Co", "Co", "Co", "Co", "Co", "Co", "Co", "Co", "Co", "Co", "Si", "Si", "Si", "Si", "Si", "Si", "Si", "Si", "Os", "Os", "Os", "Os", "Os", "Os", "Os", "Os", "Os", "Os", "Os", "Os", "Os", "Os", "Os", "Os", "Os", "Os", "Os", "Os", "Os", "Os", "Os", "Os", "Os", "Os", "Os", "Os", "Os", "Os", "Os", "Os", "Os", "Os", "Os", "Os", "Os", "Os", "Os", "Os", "Os", "Os", "Os", "Os", "Os", "Os", "Os", "Os", "Os", "Os", "Os", "Os", "Os", "Os", "Os", "Os", "Os", "Os", "Os", "Os", "Os", "Os", "Os", "Os"], "positions_angstrom": [[-9.147, -6.095, 5.5], [-2.959, -6.095, 5.5], [-9.147, -10.471, 5.5], [-2.959, -1.719, 5.5], [-8.607, -8.262, 6.094], [-8.607, -3.887, 6.094], [-2.418, 0.489, 6.094], [-2.418, -3.887, 6.094], [-6.723, -7.01, 6.042], [-6.723, -2.634, 6.042], [-6.723, -11.386, 6.042], [-6.723, 1.741, 6.042], [-6.255, -4.866, 6.728], [-6.255, -0.49, 6.728], [-6.255, -9.242, 6.728], [-6.255, 3.885, 6.728], [-10.795, -7.004, 6.892], [-4.607, -7.004, 6.892], [-4.607, 1.748, 6.892], [-4.607, -2.628, 6.892], [-8.393, -6.088, 7.656], [-8.393, -1.712, 7.656], [-8.393, -10.463, 7.656], [-2.205, -1.712, 7.656], [-10.289, -4.767, 7.426], [-4.101, -4.767, 7.426], [-10.289, -9.143, 7.426], [-4.101, -0.392, 7.426], [-7.729, -8.329, 8.167], [-7.729, -3.953, 8.167], [-1.541, 0.422, 8.167], [-7.729, 0.422, 8.167], [-6.16, -6.151, 8.536], [-6.16, -1.776, 8.536], [-6.16, -10.527, 8.536], [-6.16, 2.6, 8.536], [-11.71, -8.279, 9.136], [-5.522, -8.279, 9.136], [-5.522, 0.472, 9.136], [-5.522, -3.904, 9.136], [-9.87, -6.968, 9.112], [-3.682, -6.968, 9.112], [-3.682, 1.784, 9.112], [-3.682, -2.592, 9.112], [-9.282, -4.831, 9.768], [-3.094, -4.831, 9.768], [-9.282, -9.207, 9.768], [-3.094, -0.456, 9.768], [-7.724, -7.024, 10.014], [-7.737, -2.629, 10.015], [-7.72, -11.402, 10.034], [-1.535, -2.643, 10.038], [-5.292, -10.508, 10.667], [-5.297, -6.068, 10.649], [-5.275, 2.637, 10.689], [-5.297, -1.702, 10.654], [-7.164, -4.754, 10.659], [-7.152, -0.401, 10.668], [-7.151, -9.177, 10.681], [-0.942, -0.413, 10.681], [-10.834, -8.347, 11.312], [-4.672, -8.331, 11.269], [-4.631, 0.426, 11.289], [-4.669, -3.923, 11.248], [-9.355, -6.188, 11.58], [-3.167, -6.128, 11.62], [-9.269, -10.514, 11.698], [-3.087, -1.762, 11.658], [-8.606, -8.304, 12.2], [-8.686, -3.864, 12.089], [-2.43, 0.464, 12.164], [-2.444, -3.908, 12.187], [-6.731, -6.911, 12.137], [-6.795, -2.553, 12.285], [-6.692, -11.361, 12.322], [-6.714, 1.763, 12.316], [-6.268, -4.746, 12.858], [-6.152, -0.474, 12.835], [-6.143, -9.217, 12.836], [-6.148, 3.873, 12.885], [-10.76, -7.069, 13.235], [-4.711, -7.038, 13.17], [-4.596, 1.691, 13.216], [-4.645, -2.592, 13.065], [-8.352, -6.021, 13.492], [-8.595, -1.736, 13.727], [-8.251, -10.424, 13.798], [-2.181, -1.789, 13.786], [-10.269, -4.797, 13.858], [-4.219, -4.678, 13.732], [-10.228, -9.237, 13.883], [-4.134, -0.495, 13.927], [-7.376, -7.93, 14.158], [-7.946, -3.886, 14.164], [-1.562, 0.376, 14.164], [-7.637, 0.252, 14.222], [-9.071, 3.919, 16.027], [-6.395, 3.161, 15.837], [-9.86, 6.699, 15.893], [-10.968, 2.009, 15.915], [-8.378, 1.332, 16.083], [-11.796, 4.778, 15.808], [-10.189, -0.715, 16.034], [-7.488, -1.573, 16.008], [-12.116, -2.614, 15.951], [-9.546, -3.332, 15.872], [-12.77, 0.086, 15.98], [-14.144, -4.657, 16.067], [-11.407, -5.41, 15.947], [-14.894, -1.801, 15.935], [-13.357, -7.174, 16.049], [-10.659, -8.03, 15.956], [-10.681, 3.616, 18.06], [-7.88, 2.806, 18.114], [-11.434, 6.331, 18.022], [-12.528, 1.664, 18.067], [-9.901, 0.886, 18.106], [-7.123, 0.035, 18.061], [-11.772, -1.086, 18.108], [-9.058, -1.897, 18.095], [-13.733, -2.952, 18.058], [-11.017, -3.797, 18.048], [-14.5, -0.22, 18.02], [-15.724, -4.876, 18.079], [-12.937, -5.68, 18.143], [-10.253, -6.501, 18.069], [-8.734, 5.54, 18.088], [-12.171, -8.455, 18.057], [-9.078, 3.96, 20.228], [-6.371, 3.14, 20.228], [-9.852, 6.695, 20.228], [-11.012, 2.046, 20.228], [-8.305, 1.225, 20.228], [-11.786, 4.78, 20.228], [-10.239, -0.689, 20.228], [-7.531, -1.51, 20.228], [-12.172, -2.603, 20.228], [-9.465, -3.424, 20.228], [-12.946, 0.131, 20.228], [-14.106, -4.518, 20.228], [-11.399, -5.338, 20.228], [-14.88, -1.783, 20.228], [-13.333, -7.253, 20.228], [-10.625, -8.073, 20.228], [-10.626, 3.595, 22.383], [-7.918, 2.775, 22.383], [-11.399, 6.33, 22.383], [-12.559, 1.681, 22.383], [-9.852, 0.861, 22.383], [-7.145, 0.04, 22.383], [-11.786, -1.054, 22.383], [-9.078, -1.874, 22.383], [-13.72, -2.968, 22.383], [-11.012, -3.788, 22.383], [-14.493, -0.233, 22.383], [-15.653, -4.882, 22.383], [-12.946, -5.703, 22.383], [-10.239, -6.523, 22.383], [-8.692, 5.51, 22.383], [-12.172, -8.438, 22.383]]}, "structure_relaxed_by_DFT": {"cell_angstrom": [[-6.188, 4.376, 0.0], [-6.188, -13.127, 0.0], [0.0, 0.0, 27.883]], "elements": ["Si", "Si", "Si", "Si", "Co", "Co", "Co", "Co", "Si", "Si", "Si", "Si", "Co", "Co", "Co", "Co", "Co", "Co", "Co", "Co", "Co", "Co", "Co", "Co", "Si", "Si", "Si", "Si", "Si", "Si", "Si", "Si", "Si", "Si", "Si", "Si", "Co", "Co", "Co", "Co", "Si", "Si", "Si", "Si", "Co", "Co", "Co", "Co", "Co", "Co", "Co", "Co", "Co", "Co", "Co", "Co", "Si", "Si", "Si", "Si", "Si", "Si", "Si", "Si", "Si", "Si", "Si", "Si", "Co", "Co", "Co", "Co", "Si", "Si", "Si", "Si", "Co", "Co", "Co", "Co", "Co", "Co", "Co", "Co", "Co", "Co", "Co", "Co", "Si", "Si", "Si", "Si", "Si", "Si", "Si", "Si", "Os", "Os", "Os", "Os", "Os", "Os", "Os", "Os", "Os", "Os", "Os", "Os", "Os", "Os", "Os", "Os", "Os", "Os", "Os", "Os", "Os", "Os", "Os", "Os", "Os", "Os", "Os", "Os", "Os", "Os", "Os", "Os", "Os", "Os", "Os", "Os", "Os", "Os", "Os", "Os", "Os", "Os", "Os", "Os", "Os", "Os", "Os", "Os", "Os", "Os", "Os", "Os", "Os", "Os", "Os", "Os", "Os", "Os", "Os", "Os", "Os", "Os", "Os", "Os"], "positions_angstrom": [[-9.147, -6.095, 5.5], [-2.959, -6.095, 5.5], [-9.147, -10.471, 5.5], [-2.959, -1.719, 5.5], [-8.607, -8.262, 6.094], [-8.607, -3.887, 6.094], [-2.418, 0.489, 6.094], [-2.418, -3.887, 6.094], [-6.723, -7.01, 6.042], [-6.723, -2.634, 6.042], [-6.723, -11.386, 6.042], [-6.723, 1.741, 6.042], [-6.255, -4.866, 6.728], [-6.255, -0.49, 6.728], [-6.255, -9.242, 6.728], [-6.255, 3.885, 6.728], [-10.795, -7.004, 6.892], [-4.607, -7.004, 6.892], [-4.607, 1.748, 6.892], [-4.607, -2.628, 6.892], [-8.393, -6.088, 7.656], [-8.393, -1.712, 7.656], [-8.393, -10.463, 7.656], [-2.205, -1.712, 7.656], [-10.289, -4.767, 7.426], [-4.101, -4.767, 7.426], [-10.289, -9.143, 7.426], [-4.101, -0.392, 7.426], [-7.729, -8.329, 8.167], [-7.729, -3.953, 8.167], [-1.541, 0.422, 8.167], [-7.729, 0.422, 8.167], [-6.16, -6.151, 8.536], [-6.16, -1.776, 8.536], [-6.16, -10.527, 8.536], [-6.16, 2.6, 8.536], [-11.71, -8.279, 9.136], [-5.522, -8.279, 9.136], [-5.522, 0.472, 9.136], [-5.522, -3.904, 9.136], [-9.87, -6.968, 9.112], [-3.682, -6.968, 9.112], [-3.682, 1.784, 9.112], [-3.682, -2.592, 9.112], [-9.282, -4.831, 9.768], [-3.094, -4.831, 9.768], [-9.282, -9.207, 9.768], [-3.094, -0.456, 9.768], [-7.73, -7.02, 10.027], [-7.742, -2.612, 10.024], [-7.721, -11.391, 10.044], [-1.538, -2.626, 10.042], [-5.284, -10.504, 10.678], [-5.298, -6.071, 10.653], [-5.269, 2.642, 10.686], [-5.291, -1.688, 10.646], [-7.168, -4.75, 10.654], [-7.155, -0.384, 10.658], [-7.148, -9.172, 10.682], [-0.94, -0.401, 10.672], [-10.822, -8.333, 11.313], [-4.674, -8.331, 11.28], [-4.627, 0.434, 11.287], [-4.673, -3.921, 11.237], [-9.341, -6.175, 11.599], [-3.176, -6.119, 11.612], [-9.277, -10.525, 11.701], [-3.088, -1.754, 11.649], [-8.614, -8.304, 12.198], [-8.691, -3.853, 12.095], [-2.425, 0.463, 12.163], [-2.447, -3.895, 12.184], [-6.715, -6.919, 12.15], [-6.792, -2.539, 12.243], [-6.678, -11.355, 12.313], [-6.726, 1.78, 12.288], [-6.253, -4.724, 12.839], [-6.161, -0.463, 12.817], [-6.151, -9.204, 12.878], [-6.131, 3.88, 12.861], [-10.731, -7.062, 13.297], [-4.699, -7.038, 13.2], [-4.62, 1.672, 13.228], [-4.651, -2.579, 13.041], [-8.297, -5.956, 13.501], [-8.609, -1.696, 13.717], [-8.247, -10.414, 13.797], [-2.206, -1.79, 13.791], [-10.25, -4.784, 13.861], [-4.216, -4.622, 13.729], [-10.258, -9.286, 13.896], [-4.176, -0.518, 13.945], [-7.504, -7.921, 14.158], [-7.9, -3.782, 14.154], [-1.54, 0.354, 14.152], [-7.628, 0.26, 14.209], [-9.064, 3.876, 16.014], [-6.421, 3.112, 15.836], [-9.865, 6.66, 15.894], [-10.992, 1.97, 15.89], [-8.381, 1.3, 16.072], [-11.818, 4.763, 15.799], [-10.203, -0.764, 16.001], [-7.491, -1.628, 15.971], [-12.138, -2.648, 15.918], [-9.581, -3.357, 15.836], [-12.81, 0.04, 15.963], [-14.149, -4.686, 16.061], [-11.396, -5.475, 15.921], [-14.928, -1.875, 15.905], [-13.414, -7.19, 16.035], [-10.677, -8.071, 15.944], [-10.689, 3.572, 18.032], [-7.898, 2.76, 18.1], [-11.448, 6.289, 17.997], [-12.55, 1.632, 18.044], [-9.906, 0.839, 18.072], [-7.145, -0.012, 18.036], [-11.789, -1.133, 18.08], [-9.059, -1.931, 18.062], [-13.749, -2.981, 18.031], [-11.033, -3.836, 18.017], [-14.508, -0.275, 18.002], [-15.723, -4.916, 18.062], [-12.943, -5.723, 18.114], [-10.256, -6.544, 18.049], [-8.746, 5.497, 18.071], [-12.196, -8.486, 18.04], [-9.091, 3.917, 20.154], [-6.384, 3.096, 20.154], [-9.864, 6.651, 20.154], [-11.025, 2.002, 20.154], [-8.318, 1.182, 20.154], [-11.798, 4.737, 20.154], [-10.251, -0.733, 20.154], [-7.544, -1.553, 20.154], [-12.185, -2.647, 20.154], [-9.478, -3.467, 20.154], [-12.959, 0.088, 20.154], [-14.119, -4.561, 20.154], [-11.412, -5.382, 20.154], [-14.892, -1.826, 20.154], [-13.345, -7.296, 20.154], [-10.638, -8.116, 20.154], [-10.638, 3.552, 22.309], [-7.931, 2.732, 22.309], [-11.412, 6.287, 22.309], [-12.572, 1.638, 22.309], [-9.865, 0.817, 22.309], [-7.157, -0.003, 22.309], [-11.798, -1.097, 22.309], [-9.091, -1.918, 22.309], [-13.732, -3.012, 22.309], [-11.025, -3.832, 22.309], [-14.506, -0.277, 22.309], [-15.666, -4.926, 22.309], [-12.959, -5.746, 22.309], [-10.251, -6.567, 22.309], [-8.704, 5.466, 22.309], [-12.185, -8.481, 22.309]]}, "run_times": ["search of a film's placings with PET-MAD (160 atoms): 287 s on 16 vCPUs (AMD EPYC).", "r²SCAN+rVV10 relaxation of a slab, 5 runs (64 to 160 atoms): 125 to 924 s each on 16 vCPUs (AMD EPYC, Intel Xeon)."]}